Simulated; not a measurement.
{"formula": "InSb", "space_group": "F-43m", "property": "the electronic and static permittivities, Born charges and optical vibrations at Γ", "method": {"name": "the dielectric response, starting from the crystal as relaxed in r²SCAN+rVV10", "program": "our DFT code", "as_run": ["Our DFT code calculated the response to a field by perturbation theory in r²SCAN, and the vibrations at Γ from displacements in r²SCAN+rVV10, for the relaxed crystal."], "in_general": "Perturbation theory gives the electronic permittivity and, except in most magnets, the Born charges. Where it can't take the ground state's functional, another stands in. Harmonic vibrations give the ions' part. Against measurements, r²SCAN's electronic permittivity was typically 5% off (HSE06's 2%), at worst 31% high or 66% low, and the top frequency 3%. Across 120 crystals, r²SCAN's static permittivity was typically 4% off below 20, and 21% above. Our DFT code gives the electrons' response and force constants. A repeat uses VASP. Our own scripts take slopes where runs give only forces or Berry phases, impose symmetry and sum rules, find the modes, and apply Gonze and Lee's formulas.", "caveats": ["In our tests r²SCAN's ε∞ was 7% above measurement in GaAs, but 29% in Cu₂O, whose band edge has d states."]}, "notes": ["Our DFT code calculated the response to a field by perturbation theory in r²SCAN, and the vibrations at Γ from displacements in r²SCAN+rVV10, for the relaxed crystal."], "caution": "Some of these results are doubtful; see the notes after them.", "values": {"electronic_permittivity": null, "static_permittivity": null, "refractive_index": null, "birefringence": null, "lowest_optical_vibration_at_Γ_in_cm⁻¹": null, "highest_vibration_at_Γ_without_the_longitudinal_shift_in_cm⁻¹": null, "highest_vibration_at_Γ_with_the_longitudinal_shift_in_cm⁻¹": null}, "structure": {"cell": {"a": 6.522}, "sites": [["In", "4a", 0, 0, 0], ["Sb", "4c", 0.25, 0.25, 0.25]], "relaxed_in": "r²SCAN+rVV10", "starting_structure": "a measured one from the Crystallography Open Database"}, "notes_on_the_results": {"notes": ["This tool's values are printed only as calculated, and are too unsure to count as results. In r²SCAN+rVV10 the least direct gap is only 0.11 eV, which is under the limit that we set for relying on the response to a field.", "Electronic permittivity ε∞, with the ions held: 16.34. Well below the gap and above the vibrations, the mean gives a refractive index of 4.043. In r²SCAN, whose gaps are usually too narrow, the least direct gap is only 0.11 eV, so the index and the figures that follow from it may be too large. In our tests r²SCAN's ε∞ was 7% above measurement in GaAs, but 29% in Cu₂O, whose band edge has d states.", "Born charges in e, as means over directions: In +2.29, Sb −2.29.", "Static permittivity, with the ions free and the cell held: 18.3. The ions' part comes from the vibration at 178 cm⁻¹, whose kinetic energy is 51% In and 49% Sb.", "Optical vibrations at Γ, without the longitudinal shift, in cm⁻¹: 178* (×3). Those marked * are infrared-active. With the field that a long polar wave brings, the highest frequency in any direction is 188 cm⁻¹."], "on_the_method": {"caveats": ["This tool's values are printed only as calculated, and are too unsure to count as results.", "In r²SCAN, whose gaps are usually too narrow, the least direct gap is only 0.11 eV, so the index and the figures that follow from it may be too large."]}}, "run_times": {"this_calculation": ["Our DFT code, r²SCAN+rVV10 finite-difference Γ-point phonons with their ground state (2 atoms, 8×8×8 k-mesh): 21 s on 4 vCPUs (Intel Xeon).", "Our DFT code, r²SCAN DFPT permittivity and Born charges with their ground state (2 atoms, 8×8×8 k-mesh, 10×10×10 non-uniform k-mesh for the field's response in a reduced basis): 43 s on 4 vCPUs (Intel Xeon).", "Together these used 4.3 vCPU-minutes."]}}